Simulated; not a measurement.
{"formula": "Rh2O3", "space_group": "R-3c", "property": "relaxed structure and ground state", "method": {"name": "vdW-DF3-opt2", "program": "VASP 6.6.1", "in_general": "The crystal is relaxed with density functional theory in VASP, a plane-wave PAW code, using vdW-DF3-opt2, a nonlocal van der Waals functional, with spin. DFT starts from a learned potential's guess (PET-MAD or PET-OMat) where that lies near the starting structure, and from the starting structure too where the guess goes far. A few collinear magnetic orders are tried wherever a moment survives, and the relaxation keeps the starting symmetry unless such an order lowers it. All this is at 0 K, for perfectly ordered crystals, without zero-point energy, spin–orbit coupling or a Hubbard U. VASP gives the energies, forces and stresses, and our own optimiser moves the atoms and the cell, with the stress corrected for the finite cutoff."}, "structure": {"cell": {"a": 5.153, "c": 13.859}, "sites": [["Rh", "12c", 0, 0, 0.1503], ["O", "18e", 0.2995, 0, 0.25]], "relaxed_in": "vdW-DF3-opt2", "starting_structure": "a calculated one from the Materials Project", "before_relaxation": {"space_group": "R-3c", "cell": {"a": 5.143, "c": 13.887}, "sites": [["Rh", "12c", 0, 0, 0.1508], ["O", "18e", 0.2999, 0, 0.25]]}}, "values": {"volume_Å3_per_atom": 10.62, "density_g_per_cm3": 7.93, "formation_energy_eV_per_atom": -0.851, "band_gap_eV": 0.62, "least_direct_gap_eV": 0.88, "magnetic_order": "none"}, "notes_on_the_results": {"notes": ["Relaxed Rh₂O₃: space group R-3c, 10 atoms in the primitive cell, 10.62 Å³ per atom, 7.93 g/cm³", "Neighbours: Rh has 6 O (3 at 2.04 and 3 at 2.07 Å) [RhO₆ octahedron, angles 80 to 101°]. O has 4 Rh (2 at 2.04 and 2 at 2.07 Å). The shortest Rh–Rh distance is 2.76 Å.", "Formation energy: −0.851 eV per atom, from fcc Rh (space group Fm-3m) and O₂ molecules.", "Magnetism: no moments survive from a start with parallel spins.", "Band gap (vdW-DF3-opt2): 0.62 eV, indirect, from Γ to the zone-boundary point k = (0, 0.5, 1). The least direct gap is 0.88 eV, at a point near k = (0, 0.18, 0.18). Here k is in the reciprocal axes of the conventional cell."]}, "run_times": {"this_calculation": ["VASP, vdW-DF3-opt2 single point, 2 runs (10 atoms): 43 s (50 k-points, spin-polarised, light settings) and 58 s (6×6×6 k-mesh) on 16 vCPUs.", "The learned potential PET-OMat, finite-difference Hessian to precondition DFT's relaxation (10 atoms): 9 s on 4 vCPUs (Intel Xeon).", "VASP, vdW-DF3-opt2 relaxation (10 atoms, 108 k-points, 3 steps): 1.8 min on 16 vCPUs (AMD EPYC).", "VASP, vdW-DF3-opt2 single point with band energies (10 atoms, 6×6×6 k-mesh, bands at 189 k-points): 2.2 min on 16 vCPUs (Intel Xeon).", "Together these used 92 vCPU-minutes."]}}